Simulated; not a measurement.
{"formula": "MnTiO3", "space_group": "Cmcm", "property": "band gap", "method": {"name": "HSE06, without phonons or spin–orbit coupling", "program": "dft", "known_error": "In our tests on 44 magnetic insulators of 3d metals, HSE06 missed the measured gap, mostly an edge of absorption, by 0.7 eV on average, and was usually too wide."}, "notes": ["Whether the gap is direct is judged in the zone of the magnetic cell, which is twice as large as the crystal's primitive cell and folds its bands.", "Excitations within a partly filled d shell can absorb light far below this gap.", "The remaining notes are on the crystal's structure and ground state.", "r²SCAN+U can choose the wrong magnetic order, or give one to a crystal that really has none."], "caution": "The crystal's structure or ground state is in some doubt; see the notes after the results.", "values": {"band_gap_eV": 3.14, "gap_type": "direct", "least_direct_gap_eV": 3.14, "sizes_of_the_largest_moments_within_atomic_spheres_μB": {"Mn": 4.01}}, "measured": ["Measured on TiMnO3 (R-3): ordered moment 4.529 μB (for Mn, 5 K, neutron powder diffraction).", "Measured on MnTiO3 (I, R-3): ordered moment 4.55 μB (for Mn, neutron diffraction)."], "structure": {"cell": {"a": 5.413, "b": 10.552, "c": 5.358}, "sites": [["Mn", "4c", 0, 0.087, 0.25], ["Ti", "4c", 0, 0.4352, 0.25], ["O", "4c", 0, 0.2733, 0.25], ["O", "8e", 0.2652, 0, 0]], "relaxed_in": "r²SCAN+U (U = 1.7 eV on Mn and 1.4 eV on Ti)", "starting_structure": "a calculated one from the Open Quantum Materials Database"}, "ground_state": {"method": "r²SCAN+U", "program": "dft", "energy_above_hull_meV_per_atom": 86, "band_gap_eV": 2.21, "magnetic_order": "antiferromagnetic"}, "notes_on_the_results": {"notes": ["The remaining notes are on the crystal's structure and ground state.", "The crystal lies 86 meV per atom above another structure of this formula, a measured one (COD 9007384) in space group R-3.", "In rougher runs, whose k-points may differ, another magnetic order lies only 1.2 meV per Mn above the one that is given, and has a gap in r²SCAN+U that is about 0.4 eV wider."]}, "run_times": {"this_property": ["HSE06 single point with band energies (20 atoms, 24 k-points, bands at 2 k-points, spin-polarised): 31 s on 16 vCPUs (AMD EPYC)."]}}